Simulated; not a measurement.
{"material": "Ti(0001) on Ti-ended Ti₅Si₃(10−11) (Mn₅Si₃ structure)", "family": "metal films on silicides and a germanide", "design": {"metal": "Ti(0001)", "substrate": "Ti5Si3(10-11):Ti"}, "interface": "Ti(0001) on Ti-ended Ti₅Si₃(10−11) (Mn₅Si₃ structure)", "metal_structure": "hcp", "model": "A clean film on a clean face, at 0 K. It is strained to a common cell with at least six of its atoms to a layer, and never to a smaller one or a multiple of that, even where the two lattices match, so it usually meets the face at many different sites. The work of adhesion is the work to part them, or twice the metal's surface energy if that is less. The contact angle follows from it by the Young–Dupré equation.", "method": "r²SCAN+rVV10 with PAW at 450 eV, in the DFT code. The learned potential PET-MAD searched for the face's reconstruction and the film's placing, and DFT relaxed the lowest that it found, with the ceramic's lower half held and the film's outer layers rigid. There is no dipole correction. Each material's crystal and surface energy, and an insulator's band edges, were calculated once beforehand, and aren't among this design's timed runs.", "check_against_measurements": {"summary": "No measurement of wetting was found for these crystals, so the values are unchecked. On insulating oxides and halides, the same method's changes were 0.73 J/m² off, against 0.84 for predicting none.", "properties": {}}, "warnings": ["This face's ending names its highest atoms, or an ionic crystal's highest cation, which needn't make up its whole outer plane."], "work_of_adhesion_J_per_m2": 4.07, "work_to_part_J_per_m2": 4.07, "work_to_part_before_sides_relax_J_per_m2": 4.55, "work_to_part_by_PET_MAD_J_per_m2": 3.81, "given_back_as_sides_relax_J_per_m2": {"film": 0.37, "ceramic": 0.11}, "contact_angle_degrees": 46, "metal_surface_energy_J_per_m2": 2.4, "ceramic_surface_energy_mean_of_both_faces_J_per_m2": 2.6, "first_layer_above_highest_ceramic_atom_angstrom": 1.77, "first_layer_to_nearest_ceramic_atom": {"Ti–Ti": {"least_angstrom": 2.45, "mean_angstrom": 2.73, "film_atoms": 17, "film_atoms_near_the_least": 14, "near_means_within_angstrom": 0.35}, "Ti–Si": {"least_angstrom": 2.52, "mean_angstrom": 3.08, "film_atoms": 17, "film_atoms_near_the_least": 9, "near_means_within_angstrom": 0.35}}, "in_the_top_angstrom_of_a_cell_of_the_bare_face": "5 Ti and 2 Si", "area_angstrom2": 122.1, "film_principal_strains": [0.0131, -0.0455], "angle_as_laid_between_film_shortest_in_plane_bond_and_face_shortest_repeat_degrees": 20.2, "k_mesh": [4, 2, 1], "crystals": ["Ti₅Si₃ is indexed in P63/mcm, with a = 7.432 Å, c = 5.100 Å, as DFT relaxed it. It started from the Crystallography Open Database's entry 1541130, which PET-MAD relaxed first."], "structure_relaxed_by_PET_MAD": {"cell_angstrom": [[3.064, -6.771, 0.0], [14.963, 6.771, 0.0], [0.0, 0.0, 30.941]], "elements": ["Ti", "Ti", "Ti", "Ti", "Si", "Si", "Ti", "Ti", "Ti", "Ti", "Si", "Si", "Ti", "Ti", "Si", "Si", "Ti", "Ti", "Ti", "Ti", "Si", "Si", "Ti", "Ti", "Ti", "Ti", "Si", "Si", "Ti", "Ti", "Si", "Si", "Ti", "Ti", "Ti", "Ti", "Si", "Si", "Ti", "Ti", "Ti", "Ti", "Si", "Si", "Ti", "Ti", "Si", "Si", "Ti", "Ti", "Ti", "Ti", "Si", "Si", "Ti", "Ti", "Ti", "Ti", "Si", "Si", "Ti", "Ti", "Si", "Si", "Ti", "Ti", "Ti", "Ti", "Si", "Si", "Ti", "Ti", "Ti", "Ti", "Si", "Si", "Ti", "Ti", "Si", "Si", "Ti", "Ti", "Ti", "Ti", "Si", "Si", "Ti", "Ti", "Ti", "Ti", "Si", "Si", "Ti", "Ti", "Si", "Si", "Ti", "Ti", "Ti", "Ti", "Ti", "Ti", "Ti", "Ti", "Ti", "Ti", "Ti", "Ti", "Ti", "Ti", "Ti", "Ti", "Ti", "Ti", "Ti", "Ti", "Ti", "Ti", "Ti", "Ti", "Ti", "Ti", "Ti", "Ti", "Ti", "Ti", "Ti", "Ti", "Ti", "Ti", "Ti", "Ti", "Ti", "Ti", "Ti", "Ti", "Ti", "Ti", "Ti", "Ti", "Ti", "Ti", "Ti", "Ti", "Ti", "Ti", "Ti", "Ti", "Ti", "Ti", "Ti", "Ti", "Ti", "Ti", "Ti", "Ti", "Ti", "Ti", "Ti", "Ti", "Ti", "Ti", "Ti", "Ti"], "positions_angstrom": [[11.422, 4.178, 16.605], [5.464, -2.563, 16.529], [16.286, 4.033, 16.469], [10.294, -2.818, 16.268], [14.25, -0.056, 16.206], [5.113, -0.055, 16.327], [16.858, -0.385, 16.299], [7.732, -0.621, 16.258], [9.224, 2.032, 15.791], [3.388, -4.625, 15.895], [10.437, -0.24, 16.264], [1.41, -0.279, 15.852], [12.268, 1.564, 15.674], [6.299, -5.177, 15.693], [13.812, 3.768, 15.657], [7.786, -3.067, 15.449], [12.364, -1.528, 14.847], [3.32, -1.544, 14.75], [15.349, 1.868, 14.821], [6.27, 1.791, 14.738], [10.846, 3.294, 14.205], [4.898, -3.474, 14.162], [12.322, 5.512, 14.206], [6.298, -1.213, 14.16], [15.294, 4.88, 13.832], [9.34, -1.871, 13.823], [17.282, 0.528, 13.862], [8.221, 0.496, 13.83], [10.813, 0.762, 13.627], [1.832, 0.812, 13.52], [13.436, 0.422, 13.489], [4.384, 0.431, 13.428], [8.518, 2.862, 12.89], [2.578, -3.905, 12.849], [13.113, 2.888, 12.919], [7.14, -3.881, 12.867], [11.306, -1.432, 12.276], [2.264, -1.436, 12.245], [13.889, -1.833, 12.173], [4.863, -1.836, 12.151], [15.354, 0.846, 11.844], [6.332, 0.842, 11.823], [13.404, 5.192, 11.844], [7.456, -1.572, 11.835], [9.389, 0.176, 11.515], [0.354, 0.179, 11.506], [10.774, 2.4, 11.489], [4.811, -4.369, 11.436], [15.363, 3.892, 10.842], [9.413, -2.878, 10.842], [12.389, 0.508, 10.842], [3.375, 0.508, 10.842], [16.982, 1.991, 10.234], [7.968, 1.991, 10.234], [12.412, -2.539, 10.189], [3.399, -2.539, 10.189], [12.416, 3.558, 9.853], [6.466, -3.212, 9.853], [14.334, -0.794, 9.799], [5.32, -0.794, 9.799], [13.876, 6.239, 9.484], [7.926, -0.532, 9.484], [10.522, -0.913, 9.426], [1.508, -0.913, 9.426], [14.673, 1.546, 8.8], [5.66, 1.546, 8.8], [10.206, 1.57, 8.846], [4.256, -5.201, 8.846], [14.302, 3.977, 8.15], [8.352, -2.794, 8.15], [10.954, -3.182, 8.166], [1.94, -3.182, 8.166], [12.413, -0.475, 7.784], [3.4, -0.475, 7.784], [10.524, 3.932, 7.892], [4.575, -2.839, 7.892], [15.479, -1.081, 7.456], [6.465, -1.081, 7.456], [16.929, 1.095, 7.441], [7.916, 1.095, 7.441], [12.43, 2.54, 6.953], [6.48, -4.231, 6.953], [9.557, -0.859, 6.923], [0.543, -0.859, 6.923], [14.038, 0.689, 6.247], [5.025, 0.689, 6.247], [15.476, 2.793, 6.05], [6.462, 2.793, 6.05], [9.657, 2.32, 6.084], [3.708, -4.45, 6.084], [11.524, -2.214, 5.814], [2.51, -2.214, 5.814], [10.97, 4.899, 5.5], [5.021, -1.872, 5.5], [13.635, 4.437, 5.65], [7.685, -2.334, 5.65], [6.217, -8.002, 17.862], [3.884, -6.405, 18.294], [4.82, -11.416, 18.368], [8.943, -7.63, 18.655], [6.607, -5.367, 18.427], [7.356, -10.386, 18.552], [11.649, -6.404, 18.47], [9.502, -4.893, 17.858], [10.722, -9.649, 18.17], [14.188, -5.437, 18.363], [12.169, -3.588, 18.343], [13.204, -8.598, 18.664], [17.048, -4.739, 17.818], [14.912, -2.989, 18.985], [12.56, -0.849, 17.918], [17.582, -2.105, 18.406], [15.312, -0.283, 18.669], [7.376, -8.522, 20.754], [5.488, -6.523, 20.664], [6.575, -11.336, 20.791], [10.443, -7.735, 20.81], [8.349, -5.703, 20.621], [9.378, -10.399, 20.677], [13.168, -6.864, 20.772], [11.066, -4.822, 20.661], [9.107, -3.006, 20.786], [16.025, -5.922, 20.45], [13.808, -4.203, 20.878], [12.111, -2.007, 20.633], [18.699, -5.255, 20.816], [16.883, -3.284, 20.784], [14.79, -1.234, 21.011], [4.728, -9.195, 20.289], [17.568, -0.498, 20.708], [5.755, -8.21, 23.128], [3.794, -6.219, 23.128], [4.896, -10.998, 23.128], [8.576, -7.414, 23.128], [6.615, -5.422, 23.128], [7.717, -10.202, 23.128], [11.397, -6.617, 23.128], [9.436, -4.626, 23.128], [10.538, -9.405, 23.128], [14.218, -5.821, 23.128], [12.256, -3.829, 23.128], [13.358, -8.609, 23.128], [17.039, -5.024, 23.128], [15.077, -3.033, 23.128], [13.116, -1.041, 23.128], [17.898, -2.236, 23.128], [15.936, -0.245, 23.128], [7.35, -8.609, 25.441], [5.388, -6.617, 25.441], [6.49, -11.397, 25.441], [10.17, -7.812, 25.441], [8.209, -5.821, 25.441], [9.311, -10.6, 25.441], [12.991, -7.016, 25.441], [11.03, -5.024, 25.441], [9.068, -3.033, 25.441], [15.812, -6.219, 25.441], [13.85, -4.228, 25.441], [11.889, -2.236, 25.441], [18.633, -5.422, 25.441], [16.671, -3.431, 25.441], [14.71, -1.44, 25.441], [4.529, -9.405, 25.441], [17.53, -0.643, 25.441]]}, "structure_relaxed_by_DFT": {"cell_angstrom": [[3.064, -6.771, 0.0], [14.963, 6.771, 0.0], [0.0, 0.0, 30.941]], "elements": ["Ti", "Ti", "Ti", "Ti", "Si", "Si", "Ti", "Ti", "Ti", "Ti", "Si", "Si", "Ti", "Ti", "Si", "Si", "Ti", "Ti", "Ti", "Ti", "Si", "Si", "Ti", "Ti", "Ti", "Ti", "Si", "Si", "Ti", "Ti", "Si", "Si", "Ti", "Ti", "Ti", "Ti", "Si", "Si", "Ti", "Ti", "Ti", "Ti", "Si", "Si", "Ti", "Ti", "Si", "Si", "Ti", "Ti", "Ti", "Ti", "Si", "Si", "Ti", "Ti", "Ti", "Ti", "Si", "Si", "Ti", "Ti", "Si", "Si", "Ti", "Ti", "Ti", "Ti", "Si", "Si", "Ti", "Ti", "Ti", "Ti", "Si", "Si", "Ti", "Ti", "Si", "Si", "Ti", "Ti", "Ti", "Ti", "Si", "Si", "Ti", "Ti", "Ti", "Ti", "Si", "Si", "Ti", "Ti", "Si", "Si", "Ti", "Ti", "Ti", "Ti", "Ti", "Ti", "Ti", "Ti", "Ti", "Ti", "Ti", "Ti", "Ti", "Ti", "Ti", "Ti", "Ti", "Ti", "Ti", "Ti", "Ti", "Ti", "Ti", "Ti", "Ti", "Ti", "Ti", "Ti", "Ti", "Ti", "Ti", "Ti", "Ti", "Ti", "Ti", "Ti", "Ti", "Ti", "Ti", "Ti", "Ti", "Ti", "Ti", "Ti", "Ti", "Ti", "Ti", "Ti", "Ti", "Ti", "Ti", "Ti", "Ti", "Ti", "Ti", "Ti", "Ti", "Ti", "Ti", "Ti", "Ti", "Ti", "Ti", "Ti", "Ti", "Ti", "Ti", "Ti"], "positions_angstrom": [[11.404, 4.175, 16.539], [5.484, -2.552, 16.466], [16.299, 4.023, 16.422], [10.319, -2.741, 16.238], [14.22, -0.068, 16.173], [5.098, -0.038, 16.246], [16.852, -0.404, 16.256], [7.749, -0.574, 16.205], [9.184, 2.049, 15.746], [3.37, -4.66, 15.863], [10.436, -0.195, 16.22], [1.399, -0.29, 15.843], [12.269, 1.583, 15.646], [6.289, -5.175, 15.675], [13.822, 3.763, 15.653], [7.847, -3.076, 15.542], [12.359, -1.535, 14.806], [3.29, -1.561, 14.709], [15.335, 1.849, 14.812], [6.28, 1.82, 14.682], [10.82, 3.28, 14.159], [4.86, -3.487, 14.132], [12.309, 5.5, 14.192], [6.305, -1.244, 14.151], [15.284, 4.896, 13.802], [9.315, -1.894, 13.779], [17.269, 0.532, 13.848], [8.205, 0.498, 13.801], [10.804, 0.753, 13.601], [1.829, 0.8, 13.513], [13.431, 0.43, 13.488], [4.387, 0.432, 13.435], [8.516, 2.853, 12.842], [2.563, -3.904, 12.824], [13.105, 2.888, 12.896], [7.132, -3.872, 12.906], [11.301, -1.439, 12.271], [2.25, -1.438, 12.221], [13.881, -1.833, 12.158], [4.851, -1.829, 12.145], [15.36, 0.847, 11.847], [6.336, 0.838, 11.825], [13.404, 5.186, 11.838], [7.448, -1.582, 11.826], [9.383, 0.171, 11.504], [0.344, 0.185, 11.492], [10.784, 2.399, 11.488], [4.825, -4.365, 11.456], [15.363, 3.892, 10.842], [9.413, -2.878, 10.842], [12.389, 0.508, 10.842], [3.375, 0.508, 10.842], [16.982, 1.991, 10.234], [7.968, 1.991, 10.234], [12.412, -2.539, 10.189], [3.399, -2.539, 10.189], [12.416, 3.558, 9.853], [6.466, -3.212, 9.853], [14.334, -0.794, 9.799], [5.32, -0.794, 9.799], [13.876, 6.239, 9.484], [7.926, -0.532, 9.484], [10.522, -0.913, 9.426], [1.508, -0.913, 9.426], [14.673, 1.546, 8.8], [5.66, 1.546, 8.8], [10.206, 1.57, 8.846], [4.256, -5.201, 8.846], [14.302, 3.977, 8.15], [8.352, -2.794, 8.15], [10.954, -3.182, 8.166], [1.94, -3.182, 8.166], [12.413, -0.475, 7.784], [3.4, -0.475, 7.784], [10.524, 3.932, 7.892], [4.575, -2.839, 7.892], [15.479, -1.081, 7.456], [6.465, -1.081, 7.456], [16.929, 1.095, 7.441], [7.916, 1.095, 7.441], [12.43, 2.54, 6.953], [6.48, -4.231, 6.953], [9.557, -0.859, 6.923], [0.543, -0.859, 6.923], [14.038, 0.689, 6.247], [5.025, 0.689, 6.247], [15.476, 2.793, 6.05], [6.462, 2.793, 6.05], [9.657, 2.32, 6.084], [3.708, -4.45, 6.084], [11.524, -2.214, 5.814], [2.51, -2.214, 5.814], [10.97, 4.899, 5.5], [5.021, -1.872, 5.5], [13.635, 4.437, 5.65], [7.685, -2.334, 5.65], [6.185, -7.98, 17.822], [3.874, -6.389, 18.281], [4.822, -11.363, 18.36], [8.884, -7.572, 18.611], [6.603, -5.35, 18.398], [7.395, -10.343, 18.497], [11.545, -6.467, 18.486], [9.469, -4.772, 17.76], [10.649, -9.548, 18.235], [14.134, -5.408, 18.326], [12.16, -3.57, 18.284], [13.226, -8.606, 18.678], [17.034, -4.755, 17.805], [14.937, -2.947, 18.922], [12.572, -0.785, 17.937], [17.572, -2.129, 18.351], [15.345, -0.255, 18.581], [7.373, -8.513, 20.68], [5.503, -6.534, 20.602], [6.56, -11.368, 20.709], [10.423, -7.769, 20.746], [8.408, -5.676, 20.53], [9.372, -10.418, 20.654], [13.155, -6.84, 20.705], [11.069, -4.802, 20.585], [9.077, -3.061, 20.726], [15.977, -5.945, 20.446], [13.813, -4.201, 20.832], [12.098, -2.068, 20.662], [18.689, -5.309, 20.76], [16.904, -3.304, 20.734], [14.772, -1.235, 20.913], [4.719, -9.169, 20.275], [17.558, -0.541, 20.654], [5.734, -8.237, 23.074], [3.773, -6.246, 23.074], [4.875, -11.025, 23.074], [8.555, -7.44, 23.074], [6.593, -5.449, 23.074], [7.696, -10.228, 23.074], [11.376, -6.644, 23.074], [9.414, -4.652, 23.074], [10.516, -9.432, 23.074], [14.197, -5.847, 23.074], [12.235, -3.856, 23.074], [13.337, -8.635, 23.074], [17.017, -5.051, 23.074], [15.056, -3.059, 23.074], [13.094, -1.068, 23.074], [17.877, -2.263, 23.074], [15.915, -0.271, 23.074], [7.328, -8.635, 25.387], [5.367, -6.644, 25.387], [6.469, -11.423, 25.387], [10.149, -7.839, 25.387], [8.188, -5.847, 25.387], [9.29, -10.627, 25.387], [12.97, -7.042, 25.387], [11.008, -5.051, 25.387], [9.047, -3.059, 25.387], [15.791, -6.246, 25.387], [13.829, -4.254, 25.387], [11.868, -2.263, 25.387], [18.612, -5.449, 25.387], [16.65, -3.458, 25.387], [14.688, -1.466, 25.387], [4.508, -9.432, 25.387], [17.509, -0.67, 25.387]]}, "run_times": ["search of a film's placings with PET-MAD (164 atoms): 198 s on 16 vCPUs (AMD EPYC).", "r²SCAN+rVV10 relaxation of a slab, 5 runs (68 to 164 atoms): 111 to 1,360 s each on 16 vCPUs (AMD EPYC, Intel Xeon)."]}